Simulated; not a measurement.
{"formula": "Ti2NbC3", "space_group": "Pnma", "property": "electric field gradients and quadrupole couplings", "method": {"name": "r²SCAN", "program": "dft", "known_error": "In our tests on 74 crystals, 83 quadrupole couplings of various elements lay typically 10% from the measured ones, and within 25% four times in five, though small ones can be far off."}, "notes": ["The gradients are for atoms at rest. Vzz is the tensor's principal value of largest size. A coupling is the size of eQVzz/h, for the isotope's tabulated quadrupole moment Q (Stone, IAEA, INDC(NDS)-0833, 2021). A site's number counts its element's sites in the structure's order."], "caution": "Some of these results are doubtful; see the notes after them.", "structure": {"cell": {"a": 6.2, "b": 4.387, "c": 9.296}, "sites": [["Ti", "4c", 0.1242, 0.25, 0.0828], ["Ti", "4c", 0.1234, 0.25, 0.7514], ["Nb", "4c", 0.1272, 0.25, 0.4153], ["C", "4c", 0.3713, 0.25, 0.9151], ["C", "4c", 0.3756, 0.25, 0.2497], ["C", "4c", 0.3777, 0.25, 0.5848]], "relaxed_in": "r²SCAN", "starting_structure": "a calculated one from the Alexandria database"}, "values": {"sites": {"Ti1": {"Vzz_1e21_V_per_m2": -0.28, "asymmetry": 0.34, "isotope": "49Ti", "quadrupole_coupling_size_MHz": 1.69, "highest_NQR_line_MHz": 0.358}, "Ti2": {"Vzz_1e21_V_per_m2": -0.33, "asymmetry": 0.96, "isotope": "49Ti", "quadrupole_coupling_size_MHz": 1.99, "highest_NQR_line_MHz": 0.384}, "Nb": {"Vzz_1e21_V_per_m2": 0.81, "asymmetry": 0.05, "Vzz_axis": "towards a neighbouring C", "isotope": "93Nb", "quadrupole_coupling_size_MHz": 6.27, "highest_NQR_line_MHz": 1.04}, "C1": {"Vzz_1e21_V_per_m2": -0.32, "asymmetry": 0.44}, "C2": {"Vzz_1e21_V_per_m2": -0.48, "asymmetry": 0.02}, "C3": {"Vzz_1e21_V_per_m2": -0.25, "asymmetry": 0.36}}}, "ground_state": {"method": "r²SCAN", "program": "dft", "energy_above_hull_meV_per_atom": 0, "magnetic_order": "none"}, "notes_on_the_results": {"notes": ["At Nb, a coarser mesh of k-points changes the gradient by 6%.", "Among the atoms of Nb, Vzz lies along 2 different directions.", "By Löwdin's projections, Nb's d orbitals hold 3.90 electrons, and dxy + dx²−y² − (dxz + dyz)/2 − dz² is 0.00, with z along the axis of Vzz. These counts move charge from anions to cations, so they compare only between sites with like neighbours, and to about 0.03 electron. A positive imbalance makes Vzz more positive, but uneven p orbitals, which aren't counted, often outweigh it.", "At Ti1, Ti2, C1, C2 and C3, a coarser mesh of k-points may change the gradient by up to a quarter, or by 0.04 × 10²¹ V/m² where it is small.", "Where the asymmetry is near 1, Vzz's sign and axis say little."]}, "run_times": {"this_property": ["r²SCAN single point with electric field gradients, 2 runs (24 atoms): 10 s (336 k-points) and 27 s (770 k-points) on 16 vCPUs (AMD EPYC).", "r²SCAN single point (24 atoms, 336 k-points): 18 s on 16 vCPUs (AMD EPYC).", "Together these used 15 vCPU-minutes."]}}